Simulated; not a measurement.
{"formula": "Na4PdU3N8", "space_group": "C2/m", "property": "band gap", "method": {"name": "HSE06, without phonons or spin–orbit coupling, but for the values that name the coupling", "program": "dft", "known_error": "In our three tests on gaps that end in an empty f level, HSE06 without spin–orbit coupling lay 0 to 1.1 eV above the measured optical gap."}, "notes": ["Whether the gap is direct is left open, since the calculated cell is nearly 2 copies of a smaller one, whose bands it folds together.", "The change that spin–orbit coupling makes to the gap is from HSE06 made self-consistent with it.", "The remaining notes are on the crystal's structure and ground state.", "One of its competing phases is an azide, and r²SCAN makes azides too stable beside N₂. So an azide can seem stable though the real one would release energy by giving off N₂.", "In our tests against measurement, r²SCAN bound U₂N₃ too strongly, by 0.12 to 0.15 eV per atom, though it had UN's formation energy right."], "values": {"band_gap_eV": 2.04, "gap_type": null, "least_direct_gap_eV": null, "band_gap_with_spin_orbit_eV": 1.83}, "structure": {"cell": {"a": 12.425, "b": 6.549, "c": 6.656, "beta": 122.55}, "sites": [["Na", "2a", 0, 0, 0], ["Na", "2b", 0, 0.5, 0], ["Na", "4e", 0.25, 0.25, 0], ["Pd", "2c", 0, 0, 0.5], ["U", "2d", 0, 0.5, 0.5], ["U", "4f", 0.25, 0.25, 0.5], ["N", "4i", 0.2707, 0, 0.3056], ["N", "4i", 0.2772, 0, 0.7172], ["N", "8j", 0.0316, 0.256, 0.3282]], "relaxed_in": "r²SCAN", "starting_structure": "a calculated one from the Alexandria database"}, "ground_state": {"method": "r²SCAN", "program": "dft", "energy_above_hull_meV_per_atom": 68, "band_gap_eV": 0.75, "band_gap_with_spin_orbit_eV": 0.63, "magnetic_order": "none"}, "run_times": {"this_property": ["HSE06 single point with band energies, 2 runs (16 atoms, bands at 2 k-points): 24 s (16 k-points) and 2.3 min (4×4×4 k-mesh) on 16 vCPUs.", "HSE06+SOC single point with band energies (16 atoms, 16 k-points, bands at 2 k-points): 5.3 min on 16 vCPUs (Intel Xeon).", "Together these used 2.1 vCPU-hours."]}}